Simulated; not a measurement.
{"formula": "Am2(C2O4)3·6H2O", "space_group": "P-1", "property": "Bader charges", "method": {"name": "r²SCAN+rVV10, with Bader's analysis of the density", "program": "our DFT code", "known_error": "In our tests on over 100 crystals, our DFT code's and VASP's mean charges of an element differed by 0.01 e in the median, and by about 0.3 e at most, in perchlorates, where our DFT code's match a calculation with all the electrons."}, "notes": ["A Bader charge is not an oxidation state: in a salt it's usually smaller, and in an alloy it also counts how the atoms share the space.", "Our own script averages the atoms' charges, and gives any maximum of the density on a bond between two like atoms of a non-metal or metalloid to those atoms.", "The values leave out spin–orbit coupling.", "The remaining notes are on the crystal's structure and ground state.", "Nearly all the compounds of Am from which the hull is built are copies of like elements' compounds, so a missing competing phase is likelier than usual.", "A partly filled 5f shell has several states in r²SCAN, and a calculation can end in one that is up to 0.1 eV per atom above the lowest, with another gap and another ranking of the magnetic orders. In our tests against measurement, r²SCAN bound trivalent americium too weakly, by about 0.8 eV for each Am atom, and tetravalent by 0.4. So it can make americium divalent where it really isn't.", "The ground state's moments on americium are the spins alone, without the orbital moments that spin–orbit coupling brings. In trivalent americium, the usual kind, the orbital moment cancels the spin, so americium may really have no moment.", "r²SCAN puts the filled 5f levels of americium too high and the empty ones too low, so the real gap may be much wider than r²SCAN's, as it was by 1.5 to 2 eV in our tests of three dioxides.", "The ground state's two gaps alone don't show whether spin–orbit coupling has inverted the bands.", "With spin–orbit coupling a gap in r²SCAN+rVV10 is usually too narrow, unless the bands are inverted, so it needn't be nearer the real one than the gap without.", "r²SCAN+rVV10 can choose the wrong magnetic order, or give one to a crystal that really has none."], "caution": "The crystal's structure or ground state is in some doubt; see the notes after the results.", "values": {"mean_charges_e": {"Am": 2.27, "H": 0.64, "C": 1.75, "O": -1.26}, "mean_basin_volumes_Å3": {"Am": 16.7, "H": 1.8, "C": 5.0, "O": 16.1}}, "structure": {"cell": {"a": 5.986, "b": 7.47, "c": 8.79, "alpha": 98.06, "beta": 99.72, "gamma": 96.14}, "sites": [["Am", "2i", 0.0053, 0.3141, 0.2933], ["H", "2i", 0.038, 0.3639, 0.8808], ["H", "2i", 0.2135, 0.6851, 0.2131], ["H", "2i", 0.3562, 0.7389, 0.0078], ["H", "2i", 0.3837, 0.9614, 0.2871], ["H", "2i", 0.4189, 0.0913, 0.7999], ["H", "2i", 0.4568, 0.64, 0.8685], ["C", "2i", 0.0847, 0.0641, 0.9689], ["C", "2i", 0.1216, 0.9827, 0.4883], ["C", "2i", 0.4464, 0.5265, 0.572], ["O", "2i", 0.0681, 0.6086, 0.207], ["O", "2i", 0.1349, 0.2249, 0.0403], ["O", "2i", 0.1572, -0.0016, 0.8503], ["O", "2i", 0.2026, 0.856, 0.5484], ["O", "2i", 0.2194, 0.085, 0.4103], ["O", "2i", 0.2312, 0.4932, 0.554], ["O", "2i", 0.3179, 0.6496, 0.9121], ["O", "2i", 0.4205, 0.8731, 0.2045], ["O", "2i", 0.4205, 0.4023, 0.3046]], "relaxed_in": "r²SCAN+rVV10", "starting_structure": "a guess, made by putting other elements into another crystal's structure, with its cell estimated from like compounds, by learned potentials and a fit to DFT's volumes"}, "ground_state": {"method": "r²SCAN+rVV10", "program": "our DFT code", "energy_above_hull_meV_per_atom": 29, "magnetic_order": "ferromagnetic", "kind_of_order_is_decided_in_this_method": false}, "notes_on_the_results": {"notes": ["The remaining notes are on the crystal's structure and ground state.", "The magnetic order is undecided, since the lowest states are too close to rank with confidence.", "The gap depends on the order: in r²SCAN+rVV10 and on the same k-points, another state, with opposed spins and no net moment, has a gap that is 0.11 eV wider."]}, "run_times": {"this_property": ["Our DFT code, r²SCAN+rVV10 single point with Bader charges (38 atoms, 112 k-points, spin-polarised): 2.8 min on 16 vCPUs (Intel Xeon)."]}}